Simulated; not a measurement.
{"formula": "NaTlCeCl6", "space_group": "P-31c", "property": "Bader charges", "method": {"name": "r²SCAN+rVV10, with Bader's analysis of the density", "program": "our DFT code", "known_error": "In our tests on over 100 crystals, our DFT code's and VASP's mean charges of an element differed by 0.01 e in the median, and by about 0.3 e at most, in perchlorates, where our DFT code's match a calculation with all the electrons."}, "notes": ["A Bader charge is not an oxidation state: in a salt it's usually smaller, and in an alloy it also counts how the atoms share the space.", "Our own script averages the atoms' charges, and gives any maximum of the density on a bond between two like atoms of a non-metal or metalloid to those atoms.", "The values leave out spin–orbit coupling.", "The remaining notes are on the crystal's structure and ground state.", "Without spin–orbit coupling, the gap in r²SCAN+rVV10 of a halide of Tl or Pb is typically about 10% too narrow."], "structure": {"cell": {"a": 7.074, "c": 12.886}, "sites": [["Na", "2c", "1/3", "2/3", 0.25], ["Tl", "2b", 0, 0, 0], ["Ce", "2d", "2/3", "1/3", 0.25], ["Cl", "12i", 0.015, 0.3772, 0.6329]], "relaxed_in": "r²SCAN+rVV10", "starting_structure": "a calculated one from the Alexandria database"}, "values": {"mean_charges_e": {"Na": 0.88, "Tl": 0.81, "Ce": 2.21, "Cl": -0.65}, "mean_basin_volumes_Å3": {"Na": 9.1, "Tl": 32.0, "Ce": 17.7, "Cl": 35.5}}, "ground_state": {"method": "r²SCAN+rVV10", "program": "our DFT code", "energy_above_hull_meV_per_atom": 36, "magnetic_order": "none"}, "notes_on_the_results": {"notes": ["The basins leave out 3% of the cell, where the density is under 0.001 electrons per bohr³."]}, "run_times": {"this_property": ["Our DFT code, r²SCAN+rVV10 single point with Bader charges (18 atoms, 75 k-points): 52 s on 4 vCPUs (AMD EPYC)."]}}